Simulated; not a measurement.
{"formula": "CsNb6S8", "space_group": "P-3", "property": "relaxed structure and formation energy", "method": {"name": "r²SCAN", "program": "dft", "known_error": "On compounds other than oxides and halides in our tests, it missed measured formation enthalpies by 0.06 eV per atom and volumes by 1.6% on average. Its competing phases and elements may have used any of our builds. Put on one zero, their energies agreed within 0.13 meV per atom in nine of ten, but about one magnetic run in fifty ended in another state."}, "notes": ["A learned potential took the relaxation's first steps, and DFT finished it. No distortion of lower symmetry was looked for, except any that an order of spins or orbitals brings, so the crystal may be unstable against one.", "The hull is built from a list of measured and predicted phases of these elements, in the same method. Most of those were relaxed by a learned potential and then loosely by DFT, which in a few left the potential's cell as it was.", "In our tests the cohesive energies of 22 transition metals missed by 0.4 eV per atom on average, and a compound carries its elements' errors in proportion.", "The states at the Fermi level are averaged over about 0.1 eV.", "A label such as S1 counts that element's sites, in the structure's order.", "The formation energy is relative to bcc Cs, bcc Nb and orthorhombic S₈.", "Our list of phases has no other structure of this formula, so none was compared.", "The relaxed crystal is itself among the listed phases, one from the Materials Project."], "structure": {"cell": {"a": 9.819, "c": 3.396}, "sites": [["Cs", "1a", 0, 0, 0], ["Nb", "6g", 0.1084, 0.4857, 0.2489], ["S", "2d", "1/3", "2/3", 0.7493], ["S", "6g", 0.0606, 0.7088, 0.2534]], "relaxed_in": "r²SCAN", "before_relaxation": {"source": "a calculated one from the Materials Project", "space_group": "P-3", "cell": {"a": 9.851, "c": 3.412}, "sites": [["Cs", "1a", 0, 0, 0], ["Nb", "6g", 0.1087, 0.4861, 0.2488], ["S", "2d", "1/3", "2/3", 0.7493], ["S", "6g", 0.0599, 0.7087, 0.2536]]}}, "values": {"formation_energy_eV_per_atom": -1.352, "energy_above_hull_meV_per_atom": 0, "cohesive_energy_eV_per_atom": 5.55, "band_gap_eV": 0.0, "states_at_fermi_level_per_eV_per_atom": 0.14, "unenhanced_sommerfeld_coefficient_mJ_per_K2_per_mol_of_atoms": 0.32, "density_g_per_cm3": 5.55, "volume_Å3_per_atom": 18.9, "magnetic_order": "none", "dimensions_of_bonding": 3, "is_polar": false, "nearest_neighbours_Å": {"Nb–S": 2.46, "Cs–S": 3.31}, "neighbours": {"Cs": "6 S at 3.31 Å [6 more S at 4.08 Å]", "Nb": "6 S at 2.46 to 2.70 Å and 4 Nb (1 at 2.84, 1 at 2.85 and 2 at 3.40 Å) [NbS₆ octahedron, uneven bonds, angles 78 to 110°]", "S1": "6 Nb (3 at 2.64 and 3 at 2.65 Å)", "S2": "4 Nb at 2.46 to 2.70 Å and 1 Cs at 3.31 Å"}, "shortest_distances_of_other_pairs_Å": {"Cs–Cs": 3.4}, "lowest_mixture_of_other_formulas": [{"formula": "CsNb2S4", "space_group": "Pbcm", "share_of_atoms": 0.467, "formation_energy_eV_per_atom": -1.457, "structure_is_by_analogy": true}, {"formula": "Nb3S4", "space_group": "P6_3/m", "share_of_atoms": 0.41, "formation_energy_eV_per_atom": -1.303, "structure_is_from": "the Materials Project"}, {"formula": "Nb14S5", "space_group": "Pnma", "share_of_atoms": 0.124, "formation_energy_eV_per_atom": -0.649, "structure_is_from": "the Materials Project"}], "energy_above_that_mixture_meV_per_atom": -58}, "notes_on_the_results": {"notes": ["Through its 6 S, Nb shares faces with 2 Nb, edges with 4 Nb, and corners with 8 Nb (Nb–S–Nb 128 to 135°). That count leaves out Cs.", "No lower state came from starting with parallel spins."]}, "run_times": {"relaxation_and_ground_state": ["r²SCAN single point, 5 runs (15 atoms): from 8 s (144 k-points, light settings) to 25 s (45 k-points, spin-polarised) on 4 vCPUs, summing to 87 s.", "r²SCAN relaxation (15 atoms, 144 k-points, 7 steps): 7 s on 16 vCPUs (AMD EPYC).", "r²SCAN relaxation (15 atoms, 375 k-points, 4 steps): 48 s on 4 vCPUs (Intel Xeon Platinum 8488C).", "r²SCAN single point with band energies (15 atoms, 192 k-points, bands at 146 k-points): 29 s on 4 vCPUs (Intel Xeon 6975P-C).", "Together these used 13 vCPU-minutes."]}}